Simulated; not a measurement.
{"formula": "SrCa2Te3", "space_group": "Immm", "property": "point defect", "of": {"defect": "Te vacancy", "site": ["Te", "4j", 0.5, 0, 0.1738]}, "method": {"name": "HSE06 supercell at one k-point, with the atoms held where r²SCAN+rVV10 left them after a search in PBEsol, and corrected for its size", "program": "VASP 6.6.1, with our DFT code for the band gap and the permittivities, and pydefect 0.10.1 for the correction", "known_error": "Seven anion vacancies' levels were 0.5 eV from measured ones on average."}, "notes": ["The remaining notes are on the crystal's structure and ground state.", "The gap in r²SCAN+rVV10 is typically 20 to 30% too narrow, by our tests.", "With spin–orbit coupling a gap in r²SCAN+rVV10 is usually too narrow, so it needn't be nearer the real one than the gap without."], "caution": "Some of these results are doubtful; see the notes after them.", "structure": {"cell": {"a": 4.561, "b": 6.472, "c": 13.688}, "sites": [["Sr", "2a", 0, 0, 0], ["Ca", "4i", 0, 0, 0.3345], ["Te", "2d", 0.5, 0, 0.5], ["Te", "4j", 0.5, 0, 0.1738]], "relaxed_in": "r²SCAN+rVV10", "starting_structure": "a calculated one from the Alexandria database"}, "values": {"host_band_gap_eV": 2.33, "stable_charges": [2, 1, 0], "further_charges_may_be_stable": true, "transition_levels": [{"charges": "+2/+1", "above_valence_band_eV": 1.23, "below_conduction_band_eV": 1.1}, {"charges": "+1/0", "above_valence_band_eV": 2.02, "below_conduction_band_eV": 0.31}]}, "ground_state": {"method": "r²SCAN+rVV10", "program": "our DFT code", "energy_above_hull_meV_per_atom": 11, "magnetic_order": "none"}, "notes_on_the_results": {"notes": ["Charges from +2 to 0 were calculated, in a supercell of 48 atoms whose images lie 11.2 Å apart. There, at one mean-value k-point, away from Γ, VASP relaxed eight defect structures with PBEsol, and then, with r²SCAN+rVV10, the best at each charge that the defect held. A relaxation stops, often at its first step in the second functional, once it is predicted to gain under 4 meV more in the first or 8 meV in the second, and that gain is counted. One that runs out of steps may have up to 50 meV left. The size correction (after Kumagai and Oba) uses a static permittivity of 11.0 to 11.6 by axis. Of two sites it is on the one that is lowest at a charge of +2, by 0.10 eV in PBEsol. Its other charges were started only there, and on another site its levels may differ.", "VASP then ran HSE06 on three of the defect's structures and on the perfect cell, with the atoms held. Those are the states that were stable in r²SCAN or might become so, and the hybrid hasn't tested any other charge. The valence-band top is the perfect cell's highest level, moved by r²SCAN's step from its k-point to the true top, and the gap of 2.3 eV is HSE06's by our DFT code. These values leave out spin–orbit coupling, which narrows the ground state's gap by 0.27 eV.", "As the Fermi level rises through the gap, the defect's charge goes from +2 to +1, then 0. (+2/+1) lies 1.23 eV above the valence-band top and 1.10 eV below the conduction-band bottom. (+1/0) lies 2.02 eV above the valence-band top and 0.31 eV below the conduction-band bottom. No negative state was found to be stable in the gap.", "Counting from the valence-band top, the study from r²SCAN+rVV10's energies, in the same gap, has (+2/+1) at 1.09 eV; (+1/0) at 2.00 eV.", "At a charge of +2, its 4 nearest Ca (at first 3.17 to 3.24 Å away) move about 0.25 Å outwards, and its 2 nearest Sr (at first 3.30 Å away) move about 0.2 Å outwards. At a charge of +1, with one unpaired electron and 60% of the atoms' spin on two Sr and four Ca, its 4 nearest Ca (at first 3.17 to 3.24 Å away) move about 0.1 Å outwards, and its 2 nearest Sr (at first 3.30 Å away) move by under 0.05 Å on average. At a charge of 0, its 4 nearest Ca (at first 3.17 to 3.24 Å away) move about 0.05 Å inwards, and its 2 nearest Sr (at first 3.30 Å away) move about 0.1 Å inwards.", "No run was made at a negative charge, since the search stops where PBEsol shows no level of the defect's own for more electrons, so such a state isn't ruled out."]}, "run_times": {"this_property": ["Our DFT code, r²SCAN single point, 2 runs (6 atoms): 6 s (48 k-points) and 11 s (192 k-points) on 4 vCPUs (AMD EPYC).", "Our DFT code, r²SCAN single point with band energies, 3 runs (6 atoms, 48 k-points): from 11 s (bands at 18 k-points) to 15 s (bands at 38 k-points) on 4 vCPUs (AMD EPYC), summing to 39 s.", "Our DFT code, HSE06 single point with band energies (6 atoms, 48 k-points, bands at 2 k-points): 47 s on 16 vCPUs (Intel Xeon).", "Our DFT code, r²SCAN single point with band energies (6 atoms, 135 k-points, bands at 4 k-points): 7 s on 4 vCPUs (Intel Xeon).", "Our DFT code, r²SCAN DFPT Γ-point phonons, permittivity and Born charges with their ground state (6 atoms, 72 k-points, further k-points of its own for the field's response): 32 s on 16 vCPUs (Intel Xeon).", "pydefect, finite-size charge corrections, 9 runs: 2 to 3 s each on 4 vCPUs (AMD EPYC), summing to 24 s.", "Its runs, timed or not, include those on the perfect crystal, and the semilocal search for the defect's structures."]}}